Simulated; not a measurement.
{"formula": "La2Ir4SnSi3", "space_group": "P-4m2", "property": "electric field gradients and quadrupole couplings", "method": {"name": "r²SCAN", "program": "dft", "known_error": "These runs use's own PAW data, which differ from the ground state's."}, "notes": ["The gradients are for atoms at rest. Vzz is the tensor's principal value of largest size. A coupling is the size of eQVzz/h, for the isotope's tabulated quadrupole moment Q (Stone, IAEA, INDC(NDS)-0833, 2021). A site's number counts its element's sites in the structure's order.", "Spin–orbit coupling is left out, which can move the gradients at and beside Ir and Sn. In our tests it moved some heavy elements' by next to nothing, and Bi's in Bi₂Se₃ by over half."], "caution": "Some of these results are doubtful; see the notes after them.", "structure": {"cell": {"a": 4.25, "c": 10.271}, "sites": [["La", "2g", 0, 0.5, 0.2472], ["Ir", "1a", 0, 0, 0], ["Ir", "1b", 0.5, 0.5, 0], ["Ir", "2g", 0, 0.5, 0.6448], ["Sn", "1c", 0.5, 0.5, 0.5], ["Si", "1d", 0, 0, 0.5], ["Si", "2g", 0, 0.5, 0.8778]], "relaxed_in": "r²SCAN", "starting_structure": "a calculated one from the Alexandria database"}, "values": {"sites": {"La": {"Vzz_1e21_V_per_m2": 9.28, "asymmetry": 0.03, "isotope": "139La", "quadrupole_coupling_size_MHz": 46.2, "highest_NQR_line_MHz": 9.9}, "Ir1": {"Vzz_1e21_V_per_m2": 7.38, "asymmetry": 0.0, "Vzz_axis": "along c", "isotope": "191Ir", "quadrupole_coupling_size_MHz": 146, "highest_NQR_line_MHz": 72.8}, "Ir2": {"Vzz_1e21_V_per_m2": 7.4, "asymmetry": 0.0, "Vzz_axis": "along c", "isotope": "191Ir", "quadrupole_coupling_size_MHz": 146, "highest_NQR_line_MHz": 73.0}, "Ir3": {"Vzz_1e21_V_per_m2": -8.49, "asymmetry": 0.62, "Vzz_axis": "along c (towards a neighbouring Si)", "isotope": "191Ir", "quadrupole_coupling_size_MHz": 168, "highest_NQR_line_MHz": 88.9}, "Sn": {"Vzz_1e21_V_per_m2": -12.4, "asymmetry": 0.0}, "Si1": {"Vzz_1e21_V_per_m2": -2.02, "asymmetry": 0.0}, "Si2": {"Vzz_1e21_V_per_m2": -2.37, "asymmetry": 0.05}}}, "ground_state": {"method": "r²SCAN", "program": "dft", "energy_above_hull_meV_per_atom": 58, "magnetic_order": "none"}, "notes_on_the_results": {"notes": ["By Löwdin's projections in the DFT code, Ir1's d orbitals hold 8.08 electrons, and dxy + dx²−y² − (dxz + dyz)/2 − dz² is −0.25, with z along the axis of Vzz; Ir2's d orbitals hold 8.08 electrons, and dxy + dx²−y² − (dxz + dyz)/2 − dz² is −0.23, with z along the axis of Vzz; Ir3's d orbitals hold 8.15 electrons, and dxy + dx²−y² − (dxz + dyz)/2 − dz² is +0.01, with z along the axis of Vzz. These counts move charge from anions to cations, so they compare only between sites with like neighbours, and to about 0.03 electron. A positive imbalance makes Vzz more positive, but uneven p orbitals, which aren't counted, often outweigh it.", "The gradient at Ir1, Ir2 and Ir3 is less sure than the known error says.", "At La, Sn, Si1 and Si2, a coarser mesh of k-points may change the gradient by up to a quarter, or by 0.04 × 10²¹ V/m² where it is small."]}, "run_times": {"this_property": ["r²SCAN single point with electric field gradients (10 atoms, 2,250 k-points): 2.3 min on 4 vCPUs (Intel Xeon).", "r²SCAN single point with electric field gradients on a coarser k-mesh as a check (10 atoms, 968 k-points): 1.7 min on 4 vCPUs (Intel Xeon).", "r²SCAN single point (10 atoms, 486 k-points): 37 s on 4 vCPUs (AMD EPYC).", "Together these used 19 vCPU-minutes."]}}